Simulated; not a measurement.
{"formula": "Rb2CoCl4", "space_group": "Pnma", "property": "band gap", "method": {"name": "HSE06, without phonons or spin–orbit coupling", "program": "dft", "known_error": "In our tests on 44 magnetic insulators of 3d metals, HSE06 missed the measured gap, mostly an edge of absorption, by 0.7 eV on average, and was usually too wide."}, "notes": ["The least direct gap is taken within one spin.", "Excitations within a partly filled d shell can absorb light far below this gap.", "Coordinates of k are in the reciprocal axes of the conventional cell.", "The remaining notes are on the crystal's structure and ground state.", "r²SCAN+U+rVV10 can choose the wrong magnetic order, or give one to a crystal that really has none."], "caution": "The crystal's structure or ground state is in some doubt; see the notes after the results.", "structure": {"cell": {"a": 9.249, "b": 7.089, "c": 12.511}, "sites": [["Rb", "4c", 0.019, 0.25, 0.1742], ["Rb", "4c", 0.3724, 0.25, 0.9132], ["Co", "4c", 0.2747, 0.25, 0.5755], ["Cl", "4c", 0.1839, 0.25, 0.4068], ["Cl", "4c", 0.5186, 0.25, 0.5914], ["Cl", "8d", 0.1767, -0.0064, 0.6539]], "relaxed_in": "r²SCAN+U+rVV10 (U = 2.3 eV on Co)", "starting_structure": "a measured one from the Crystallography Open Database"}, "values": {"band_gap_eV": 4.54, "gap_type": "indirect", "valence_top_at": "zone-boundary point k = (0, 0.5, 0)", "conduction_bottom_at": "Γ", "least_direct_gap_eV": 4.59, "least_direct_gap_at": "Γ", "sizes_of_the_largest_moments_within_atomic_spheres_μB": {"Co": 2.58}}, "ground_state": {"method": "r²SCAN+U+rVV10", "program": "dft", "energy_above_hull_meV_per_atom": 1, "band_gap_eV": 3.54, "magnetic_order": "ferrimagnetic", "kind_of_order_is_decided_in_this_method": false}, "notes_on_the_results": {"notes": ["Both edges belong to the minority spin.", "The remaining notes are on the crystal's structure and ground state.", "An atom of Co has a shortest bond of 2.26 Å, against 2.08 in the starting structure.", "The magnetic order is undecided, since the lowest states are too close to rank with confidence.", "The gap depends on the order: in r²SCAN+U+rVV10 and on the same k-points, another state, with opposed spins and no net moment, has a gap that is 0.07 eV wider."]}, "run_times": {"this_property": ["HSE06 single point with band energies (28 atoms, 8 k-points, bands at 5 k-points, spin-polarised): 2.6 min on 32 vCPUs (AMD EPYC)."]}}